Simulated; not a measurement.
{"what": "the Al 2p and O 1s XPS lines at a defect", "defect": "a vacancy of O", "place": "4.2 Å into the amorphous Al₂O₃ from interface 2, amorphous ZrO₂ over amorphous Al₂O₃", "stack": "amorphous ZrO₂ on amorphous Al₂O₃", "series": ["XPS lines: the O vacancy in a stack of amorphous ZrO₂ on amorphous Al₂O₃, by its depth at interface 2, amorphous ZrO₂ over amorphous Al₂O₃"], "model": "The clean cell has 250 atoms and is 11.0 × 11.0 Å in the plane. It repeats 12 Å of amorphous ZrO₂ and 11 Å of amorphous Al₂O₃, with no vacuum. The periodic stack has 12 Å of amorphous ZrO₂ and 11 Å of amorphous Al₂O₃, with two abrupt interfaces and no hydrogen. Both glasses were melted and quenched together, with walls to keep their cations from mixing, on the learned potential NEP89, and then annealed on the learned potential PET-MAD, while a restraint kept the layers from polarising along the normal. This one was chosen from 8 that r²SCAN relaxed, by their energies, gaps, built-in fields and odd coordinations. It was made with Hf, of which Zr then replaced all. r²SCAN aged it by keeping whichever of 294 local disturbances lowered it, and relaxed its atoms and its period at a fixed area. The glass rearranged a little on that replacement, with atoms moving by up to 1.3 Å. It is one model of many possible local structures.", "method": "XPS binding energies by ΔSCF in VASP 6.6.1, with plane waves to 420 eV and PAW potentials, in the screened hybrid HSE06, the meta-GGA r²SCAN and the GGA PBEsol, each self-consistent. A binding energy is the total energy with one core electron taken from one atom, less the ground state's, with the atoms held. The valence electrons relax about the hole. The hole is spherical and has no spin, and the other core electrons are frozen, so there are no multiplets, spin–orbit splittings, satellites or widths. The structures were relaxed beforehand in our DFT code's HSE06. The runs have the one k-point (¼, ¼, ¼). The electron leaves the cell, and the hole's periodic images are removed by this study's own solution of Komsa and Pasquarello's model, with the layers' calculated optical permittivities. That leaves a lone hole at its nearest interface, with the thick layer on each side going on for ever, and with any layer of under 8.5 Å between them as it is. No layer has free carriers. The defect has the lowest form that a search found near its site, from starts that were built by rule or proposed by learned potentials. It's named as it was built, and its bonds show what it became. Only a few of the added and near atoms have a hole. Most near ones were picked for a bond to an added atom or for the largest change of their potential in our DFT code, so they aren't typical. Each charge has the spin that a search for lower electronic states found in our DFT code, and keeps it with the hole. Of the charges that stayed at the defect, those given are up to three that HSE06 has lowest as the Fermi level crosses the gap of amorphous ZrO₂, with the one at its top, and the neutral one of a bare O vacancy. None under −4 was tried, and those over +4 only for some impurities and added protons. The defect's own images are removed by that model too, with static permittivities, and its cell is lined up with the clean stack at the far atoms. The PAW files are Al_GW, O and Zr_sv. VASP's warning from BRMIX comes once, as a charged cell's run starts from neutral atoms' densities, and is harmless there. Where mixing didn't settle, a run went on by direct minimisation, and any error from FEXCP is that first try's.", "known_errors": "Against measurements, this study's HSE06 values (r²SCAN's at metals) were off on average by 0.32 eV (28.4%) in 55 shifts of atoms at interfaces or defects (with the right sign in 50 of the 51 of 0.3 eV or more), 0.33 eV (12.1%) in 16 shifts between layers (with the right sign in 16 of the 16 of 0.3 eV or more) and 0.42 eV (42% of a typical shift of 1 eV) in 38 lines counted from another element's or from a metal's Fermi level. Our marks are 25% with nine right signs in ten for each of the first two groups, and 0.5 eV for the third. By those, the first misses. Without GeO₂'s values, whose miss led us to change Ge's PAW file, the first group was 0.29 eV (26.6%) off, and the first misses. 49 more measured values have no calculated one. A measured peak's assignment to a bonding is itself often inferred, and some were measured on another shell, as Ga's and Ge's 3d. Of the shifts in the first two groups, O's 12 were 0.50 eV (32.1%) off. As a test of the frozen core, HSE06's shifts between gas molecules were set against all-electron ΔSCF in PySCF: Al 2p was, on average over 2 shifts, 0.15 eV (12%) off; O 1s was, on average over 15 shifts, 0.02 eV (1%) off. In r²SCAN, a cell of twice the area moved six shifts in three clean stacks by up to 0.04 eV (4% of a shift of 1 eV), and a 4 × 4 mesh of k-points by up to 0.01. A shift between two layers includes this model's interface dipole. Its error can only be judged from the band offsets, which have the functional's own error too. Over this study's defects the size checks average 0.02, 0.03 and 0.07 eV at charges 0, ±1 and ±2 (about 9, 3 and 6% of the initial-state changes), though far-reaching forms have none. At ±3 and ±4, where few have one, the correction for the defect's images averages 0.4 eV (25%). No higher charge has one, so those are the least sure. ", "notes": ["With the defect in charge +2, 15 bonds beyond the defect's own atoms have formed or broken, so the changes include a rearrangement of the stack."], "conventions": "A shift is positive where the binding energy is higher, and counts from a layer's mean line in the clean stack: Al 2p from that of the amorphous Al₂O₃ and O 1s from that of the amorphous ZrO₂. A mean line is that of the layer's regular inner atoms, with their mean initial state and the mean screening of up to three of them. A shift's initial-state part is that of the core's Kohn–Sham level in the ground state, and its final-state part is the rest, which comes from how the hole is screened. Each binding energy is calculated as a difference from the same line in a gas, and put on an absolute scale by the measured Al 2p at 79.33 eV in Al(C₅H₇O₂)₃ (as given in Schaaf, Lawrence Berkeley Laboratory preprint LBL-4176, 1975, on an old scale that is probably about 0.2 eV low) and O 1s at 539.9 eV in H₂O (as given in Huang, J. Chem. Theory Comput., 20, 7990, 2024). A shift uses no measured value. The valence edge of amorphous ZrO₂ is its bulk's, at the layer's middle in the clean stack, in each functional's own bands, and a crystal's includes spin–orbit coupling. Its distance from this cell's last filled level is our DFT code's, with r²SCAN's for PBEsol. A measurement from the Fermi level is higher by that level's height over the edge. An IAO charge is an atom's charge in our DFT code's intrinsic atomic orbitals, in HSE06, without the hole. Atoms keep their numbers in the clean stack. A depth counts from the plane that divides two layers, which an interface's own atoms can lie on either side of. Interface 1 is amorphous ZrO₂ under amorphous Al₂O₃. Interface 2 is amorphous ZrO₂ over amorphous Al₂O₃. Added atoms follow the last. A change is an atom's binding energy with the defect, less its own in the clean stack. Places in Å count from the defect's centre, with z across the layers. A size check is what a cell of twice the area, relaxed again, would add to a line's initial-state part, going by the potential at that atom in our DFT code's HSE06. The values don't include it.", "mean_lines_of_the_clean_stack": [{"line": "O 1s", "layer": "amorphous ZrO₂", "inner_atoms": 39, "of_which_a_hole_counts_in_the_mean": 3, "shift_eV": "the zero", "O 1s binding energy from the valence edge of amorphous ZrO₂, eV": {"HSE06": 527.23, "r²SCAN": 527.95, "PBEsol": 528.38}, "standard_deviation_of_their_initial_state_shifts_in_PBEsol_eV": 0.19, "slope_of_the_layer's_initial_state_shifts_along_z_in_PBEsol_eV_per_nm": -0.05, "part of the line that is screening by the other layers, in the continuum model, eV": 0.04}, {"line": "Al 2p", "layer": "amorphous Al₂O₃", "inner_atoms": 23, "of_which_a_hole_counts_in_the_mean": 3, "shift_eV": "the zero", "Al 2p binding energy from the valence edge of amorphous ZrO₂, eV": {"HSE06": 71.8, "r²SCAN": 72.52, "PBEsol": 72.81}, "standard_deviation_of_their_initial_state_shifts_in_PBEsol_eV": 0.24, "slope_of_the_layer's_initial_state_shifts_along_z_in_PBEsol_eV_per_nm": -0.32, "part of the line that is screening by the other layers, in the continuum model, eV": -0.06}, {"line": "O 1s", "layer": "amorphous Al₂O₃", "inner_atoms": 39, "of_which_a_hole_counts_in_the_mean": 3, "shift_eV": {"HSE06": 0.86, "r²SCAN": 0.94, "PBEsol": 0.85}, "O 1s binding energy from the valence edge of amorphous ZrO₂, eV": {"HSE06": 528.09, "r²SCAN": 528.88, "PBEsol": 529.23}, "standard_deviation_of_their_initial_state_shifts_in_PBEsol_eV": 0.44, "slope_of_the_layer's_initial_state_shifts_along_z_in_PBEsol_eV_per_nm": -0.32, "part of the line that is screening by the other layers, in the continuum model, eV": -0.08}], "the_same_atoms_in_the_clean_stack": [{"atom": "Al171", "place": "3.8 Å into the amorphous Al₂O₃ from interface 2", "bonds_angstrom": {"O60": 1.781, "O65": 1.798, "O55": 1.827, "O98": 1.859, "O241": 1.914}, "iao_charge": 1.31, "Al 2p shift, eV": {"HSE06": -0.35, "r²SCAN": -0.33, "PBEsol": -0.33}, "parts_of_PBEsol's_shift_eV": {"initial_state": -0.23, "final_state": -0.1}}, {"atom": "O231", "place": "5.7 Å into the amorphous Al₂O₃ from interface 1", "bonds_angstrom": {"Al126": 1.732, "Al154": 1.748, "Al130": 1.903}, "bond_angles_degrees": [94, 128, 137], "iao_charge": -0.91, "O 1s shift, eV": {"HSE06": 1.04, "r²SCAN": 1.1, "PBEsol": 1.03}, "parts_of_PBEsol's_shift_eV": {"initial_state": -0.36, "final_state": 1.39}}, {"atom": "O60", "place": "2.8 Å into the amorphous Al₂O₃ from interface 2", "bonds_angstrom": {"Al171": 1.781, "Al167": 1.856, "Al137": 1.946}, "bond_angles_degrees": [92, 122, 146], "iao_charge": -0.89, "O 1s shift, eV": {"HSE06": 0.78, "r²SCAN": 0.84, "PBEsol": 0.79}, "parts_of_PBEsol's_shift_eV": {"initial_state": -0.25, "final_state": 1.04}}, {"atom": "O65", "place": "2.5 Å into the amorphous Al₂O₃ from interface 2", "bonds_angstrom": {"Al141": 1.709, "Al171": 1.798, "Al142": 1.841}, "bond_angles_degrees": [99, 121, 133], "iao_charge": -0.91, "O 1s shift, eV": {"HSE06": 0.99, "r²SCAN": 1.05, "PBEsol": 0.98}, "parts_of_PBEsol's_shift_eV": {"initial_state": -0.33, "final_state": 1.31}}], "with_the_defect": [{"charge": "+2", "net_spin_moment_mu_B": 0, "Fermi levels at which our DFT code's HSE06 has it lowest of the charges that stayed at the defect, in eV over the valence edge of amorphous ZrO₂ where that layer comes nearest, in a gap of 5.06 eV": [0.0, 4.33], "place": "4.2 Å into the amorphous Al₂O₃ from interface 2", "new_bonds_angstrom": {"Zr9–O237": 2.27, "O109–Al170": 1.95, "O115–Al126": 2.2, "O119–Al160": 1.93, "Al130–O178": 1.96, "Al142–O231": 1.87, "Al154–O241": 1.77, "Al171–O180": 1.82}, "broken_bonds_angstrom": {"Zr7–O109": 3.02, "Zr36–O237": 3.09, "Zr39–O178": 3.08, "O73–Al163": 2.78, "O86–Al161": 2.78, "Al129–O180": 2.69, "Al130–O231": 3.18, "Al133–O176": 2.64, "Al137–O241": 2.66, "Al160–O200": 3.37, "Al171–O241": 2.59}, "atoms_with_a_hole": [{"atom": "Al171", "which": "2.7 Å from the defect's centre", "place": "3.1 Å into the amorphous Al₂O₃ from interface 2", "bonds_angstrom": {"O60": 1.76, "O55": 1.761, "O65": 1.767, "O180": 1.816}, "iao_charge": 1.34, "Al 2p shift, eV": {"HSE06": 0.24, "r²SCAN": 0.23, "PBEsol": 0.23}, "parts_of_PBEsol's_shift_eV": {"initial_state": 0.31, "final_state": -0.08}, "change_eV": {"HSE06": 0.59, "r²SCAN": 0.56, "PBEsol": 0.56}, "parts_of_PBEsol's_change_eV": {"initial_state": 0.53, "final_state": 0.03}}, {"atom": "O231", "which": "1.8 Å from the defect's centre", "place": "4.8 Å into the amorphous Al₂O₃ from interface 2", "bonds_angstrom": {"Al154": 1.725, "Al126": 1.803, "Al142": 1.875}, "bond_angles_degrees": [93, 112, 136], "iao_charge": -0.9, "O 1s shift, eV": {"HSE06": 1.43, "r²SCAN": 1.47, "PBEsol": 1.4}, "parts_of_PBEsol's_shift_eV": {"initial_state": 0.09, "final_state": 1.31}, "change_eV": {"HSE06": 0.4, "r²SCAN": 0.37, "PBEsol": 0.38}, "parts_of_PBEsol's_change_eV": {"initial_state": 0.45, "final_state": -0.07}}, {"atom": "O60", "which": "2.8 Å from the defect's centre", "place": "2.7 Å into the amorphous Al₂O₃ from interface 2", "bonds_angstrom": {"Al171": 1.76, "Al137": 1.837, "Al167": 1.903}, "bond_angles_degrees": [107, 114, 133], "iao_charge": -0.88, "O 1s shift, eV": {"HSE06": 1.73, "r²SCAN": 1.77, "PBEsol": 1.66}, "parts_of_PBEsol's_shift_eV": {"initial_state": 0.56, "final_state": 1.1}, "change_eV": {"HSE06": 0.95, "r²SCAN": 0.93, "PBEsol": 0.87}, "parts_of_PBEsol's_change_eV": {"initial_state": 0.81, "final_state": 0.06}}, {"atom": "O65", "which": "1.9 Å from the defect's centre", "place": "3.2 Å into the amorphous Al₂O₃ from interface 2", "bonds_angstrom": {"Al171": 1.767, "Al142": 1.783, "Al141": 1.83}, "bond_angles_degrees": [91, 110, 140], "iao_charge": -0.9, "O 1s shift, eV": {"HSE06": 1.42, "r²SCAN": 1.47, "PBEsol": 1.38}, "parts_of_PBEsol's_shift_eV": {"initial_state": 0.1, "final_state": 1.28}, "change_eV": {"HSE06": 0.43, "r²SCAN": 0.42, "PBEsol": 0.41}, "parts_of_PBEsol's_change_eV": {"initial_state": 0.43, "final_state": -0.02}}], "near_atoms_angstrom": {"Al154": [-0.6, 0.05, -1.53], "O231": [-0.97, -1.35, -0.59], "Al142": [-0.99, -0.98, 1.25], "O65": [-1.43, 0.74, 1.08], "O241": [0.21, 1.58, -1.21], "O233": [0.43, -2.1, 1.41], "Al171": [-0.67, 2.34, 1.11], "O60": [1.04, 2.17, 1.5], "O181": [0.37, -0.73, -2.73], "O240": [-2.12, 0.86, -1.8], "Al166": [1.47, -2.55, 0.08], "O112": [2.72, -1.33, 0.39], "Al151": [2.97, 0.28, 1.12], "O177": [-0.76, -0.76, 3.04], "O67": [2.99, 1.53, -0.13], "O239": [-2.56, -1.87, 1.19], "Al126": [-2.34, -2.51, -0.47]}, "PBEsol's initial-state changes of the near atoms' lines, with no hole, eV": {"Al154 2p": 0.2, "O231 1s": 0.45, "Al142 2p": -0.15, "O65 1s": 0.43, "O241 1s": 0.32, "O233 1s": -0.14, "Al171 2p": 0.53, "O60 1s": 0.81, "O181 1s": 0.11, "O240 1s": -0.25, "Al166 2p": 0.33, "O112 1s": 0.37, "Al151 2p": 0.21, "O177 1s": 0.06, "O67 1s": 0.65, "O239 1s": -0.26, "Al126 2p": 0.88}}, {"charge": "0", "net_spin_moment_mu_B": 0, "Fermi levels at which our DFT code's HSE06 has it lowest of the charges that stayed at the defect, in eV over the valence edge of amorphous ZrO₂ where that layer comes nearest, in a gap of 5.06 eV": [4.34, 5.06], "place": "4.2 Å into the amorphous Al₂O₃ from interface 2", "atoms_with_a_hole": [{"atom": "Al171", "which": "1.9 Å from the defect's centre", "place": "3.8 Å into the amorphous Al₂O₃ from interface 2", "bonds_angstrom": {"O65": 1.774, "O60": 1.782, "O55": 1.815, "O241": 1.871, "Al154": 2.8}, "iao_charge": 1.17, "Al 2p shift, eV": {"HSE06": -0.52, "r²SCAN": -0.55, "PBEsol": -0.49}, "parts_of_PBEsol's_shift_eV": {"initial_state": -0.03, "final_state": -0.46}, "change_eV": {"HSE06": -0.17, "r²SCAN": -0.21, "PBEsol": -0.16}, "parts_of_PBEsol's_change_eV": {"initial_state": 0.19, "final_state": -0.35}, "size_check_eV": 0.0}, {"atom": "O231", "which": "2.7 Å from the defect's centre", "place": "5.7 Å into the amorphous Al₂O₃ from interface 2", "bonds_angstrom": {"Al126": 1.729, "Al154": 1.787, "Al130": 1.871}, "bond_angles_degrees": [96, 126, 137], "iao_charge": -0.91, "O 1s shift, eV": {"HSE06": 0.64, "r²SCAN": 0.71, "PBEsol": 0.66}, "parts_of_PBEsol's_shift_eV": {"initial_state": -0.5, "final_state": 1.16}, "change_eV": {"HSE06": -0.4, "r²SCAN": -0.39, "PBEsol": -0.37}, "parts_of_PBEsol's_change_eV": {"initial_state": -0.14, "final_state": -0.23}, "size_check_eV": 0.01}, {"atom": "O60", "which": "2.8 Å from the defect's centre", "place": "2.8 Å into the amorphous Al₂O₃ from interface 2", "bonds_angstrom": {"Al171": 1.782, "Al167": 1.868, "Al137": 1.952}, "bond_angles_degrees": [92, 124, 143], "iao_charge": -0.88, "O 1s shift, eV": {"HSE06": 0.82, "r²SCAN": 0.87, "PBEsol": 0.82}, "parts_of_PBEsol's_shift_eV": {"initial_state": -0.08, "final_state": 0.9}, "change_eV": {"HSE06": 0.04, "r²SCAN": 0.03, "PBEsol": 0.03}, "parts_of_PBEsol's_change_eV": {"initial_state": 0.18, "final_state": -0.15}, "size_check_eV": 0.0}, {"atom": "O65", "which": "2.3 Å from the defect's centre", "place": "2.6 Å into the amorphous Al₂O₃ from interface 2", "bonds_angstrom": {"Al141": 1.723, "Al171": 1.774, "Al142": 1.825}, "bond_angles_degrees": [100, 122, 133], "iao_charge": -0.91, "O 1s shift, eV": {"HSE06": 1.0, "r²SCAN": 1.06, "PBEsol": 0.99}, "parts_of_PBEsol's_shift_eV": {"initial_state": -0.07, "final_state": 1.06}, "change_eV": {"HSE06": 0.0, "r²SCAN": 0.0, "PBEsol": 0.02}, "parts_of_PBEsol's_change_eV": {"initial_state": 0.26, "final_state": -0.24}, "size_check_eV": -0.01}], "near_atoms_angstrom": {"Al154": [-0.55, -0.34, -1.37], "Al142": [-0.88, -0.76, 1.31], "Al171": [-0.33, 1.8, 0.43], "O65": [-1.3, 0.98, 1.67], "O233": [0.35, -2.2, 1.22], "O241": [0.49, 2.24, -1.2], "O240": [-1.86, 0.79, -1.79], "O231": [-1.09, -2.04, -1.48], "O60": [1.13, 2.1, 1.4], "O181": [0.53, -0.78, -2.72], "O239": [-2.44, -1.66, 0.96], "Al151": [2.91, 0.25, 1.09], "Al166": [1.59, -2.68, 0.1], "O112": [2.75, -1.42, 0.43], "O177": [-0.67, -1.0, 3.13], "O67": [3.08, 1.48, -0.17], "O55": [-1.49, 3.08, -0.11]}, "PBEsol's initial-state changes of the near atoms' lines, with no hole, eV": {"Al154 2p": -0.1, "Al142 2p": 0.07, "Al171 2p": 0.19, "O65 1s": 0.26, "O233 1s": 0.13, "O241 1s": 0.17, "O240 1s": -0.14, "O231 1s": -0.14, "O60 1s": 0.18, "O181 1s": -0.13, "O239 1s": -0.09, "Al151 2p": 0.0, "Al166 2p": 0.0, "O112 1s": 0.05, "O177 1s": -0.03, "O67 1s": 0.03, "O55 1s": 0.04}}], "agreement_of_the_functionals_on_the_changes": {"margin": 0.1, "all methods": {"on_each_atom's_sign": {"agree": 6, "disagree": 0, "too_close_to_tell": 2}, "on_each_pair's_order": {"agree": 26, "disagree": 0, "too_close_to_tell": 2}}, "r²SCAN against HSE06": {"on_each_atom's_sign": {"agree": 6, "disagree": 0, "too_close_to_tell": 2}, "on_each_pair's_order": {"agree": 26, "disagree": 0, "too_close_to_tell": 2}, "mean_difference": -0.0162, "mean_absolute_difference_as_percent_of_the_mean_size": 5.0, "mean_absolute_difference_in_changes_between_atoms_as_percent_of_their_mean_size": 3.8}, "PBEsol against HSE06": {"on_each_atom's_sign": {"agree": 6, "disagree": 0, "too_close_to_tell": 2}, "on_each_pair's_order": {"agree": 26, "disagree": 0, "too_close_to_tell": 2}, "mean_difference": -0.0125, "mean_absolute_difference_as_percent_of_the_mean_size": 7.4, "mean_absolute_difference_in_changes_between_atoms_as_percent_of_their_mean_size": 7.5}}, "median minutes for one hole on 32 CPUs, with each functional starting from the last one's orbitals": {"PBEsol": 3.0, "r²SCAN": 4.1, "HSE06": 25.8}, "run_times": ["single points of the ground state in VASP, in PBEsol, then r²SCAN, then HSE06, 3 runs (249 to 250 atoms): 1,824 to 3,241 s each on 32 vCPUs (AMD EPYC, Intel Xeon).", "single points with a core hole in VASP, in PBEsol, then r²SCAN, then HSE06, 21 runs (249 to 250 atoms): 1,366 to 3,561 s each on 32 vCPUs (AMD EPYC, Intel Xeon)."]}